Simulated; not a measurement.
{"formula": "In2Ge2O7", "space_group": "Fd-3m", "property": "dielectric response", "method": {"name": "r²SCAN perturbation theory, at 0 K", "program": "dft", "known_error": "In our tests against measurements, in r²SCAN, electronic permittivities of main-group and closed-shell compounds were typically 4% too high (65 crystals), and static ones under 20 were 4% off (85, mostly measured at room temperature)."}, "notes": ["The indices and the reflectance, at normal incidence, hold well below the gap and above the vibrations, and the polarisability is by Clausius and Mossotti's relation.", "Tensors have x along a and y in the plane of a and b, and a Born tensor is that of the atom at its site's listed position, with a row for each direction of the field. An element's sites are numbered in the structure's order.", "The listed frequencies are harmonic, at Γ and transverse, with each degenerate set given once. Stability away from Γ wasn't calculated.", "The remaining notes are on the crystal's structure and ground state.", "The gap of an oxide of Zn, Cd, In or tetravalent Sn in r²SCAN is often half the real one."], "structure": {"origin_choice": 2, "cell": {"a": 9.738}, "sites": [["In", "16c", 0, 0, 0], ["Ge", "16d", 0.5, 0.5, 0.5], ["O", "8a", 0.125, 0.125, 0.125], ["O", "48f", 0.4214, 0.125, 0.125]], "relaxed_in": "r²SCAN", "starting_structure": "a calculated one from the Materials Project"}, "values": {"static_permittivity": 19.8, "electronic_permittivity": 4.3, "ionic_permittivity": 15.5, "refractive_index": 2.07, "principal_refractive_indices": [2.073, 2.073, 2.073], "birefringence": 0.0, "reflectance_below_the_gap": 0.122, "electronic_polarisability_Å3_per_formula_unit": 14.4, "static_permittivity_tensor": [[19.8, 0, 0], [0, 19.8, 0], [0, 0, 19.8]], "electronic_permittivity_tensor": [[4.3, 0, 0], [0, 4.3, 0], [0, 0, 4.3]], "born_charges_e": [{"site": "In", "mean": 3.58, "tensor": [[3.58, -0.13, -0.13], [-0.13, 3.58, -0.13], [-0.13, -0.13, 3.58]]}, {"site": "Ge", "mean": 4.14, "tensor": [[4.14, -0.2, -0.2], [-0.2, 4.14, -0.2], [-0.2, -0.2, 4.14]]}, {"site": "O1", "mean": -2.15}, {"site": "O2", "mean": -2.21, "tensor": [[-2.1, 0, 0], [0, -2.27, -0.44], [0, -0.44, -2.27]]}], "infrared_active_frequencies_cm-1": [118, 159, 265, 391, 421, 544, 673], "permittivity_that_each_adds": [7.83, 0.35, 2.57, 0.62, 3.77, 0.0, 0.36], "other_optical_frequencies_cm-1": [52, 107, 217, 226, 257, 295, 303, 344, 348, 361, 451, 484, 551, 562, 569, 576, 773, 818], "highest_polar_longitudinal_frequency_cm-1": 743}, "ground_state": {"method": "r²SCAN", "program": "dft", "energy_above_hull_meV_per_atom": 0, "magnetic_order": "none"}, "notes_on_the_results": {"notes": ["Of the 15.5 that the ions add to the mean permittivity, 7.83 comes from the vibration at 118 cm⁻¹ (kinetic energy 54% In, 31% Ge and 15% O), 3.77 from that at 421 cm⁻¹ (54% Ge and 39% O) and 2.57 from that at 265 cm⁻¹ (60% Ge and 38% O). The polar vibrations' mean frequency, weighted by what each adds and taken over inverse squares, is 156 cm⁻¹.", "The lowest optical vibration's kinetic energy is 100% In, and the highest one's 100% O.", "The structure's symmetry forbids piezoelectricity."]}, "run_times": {"this_property": ["r²SCAN DFPT Γ-point phonons, permittivity and Born charges with their ground state (22 atoms, 4×4×4 k-mesh, 6×6×6 k-mesh for the field's response in a reduced basis): 4.8 min on 16 vCPUs (AMD EPYC)."]}}